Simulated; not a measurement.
{"formula": "Sr2TeI2", "space_group": "P-3m1", "property": "lattice thermal conductivity", "of": {"temperature_K": 600}, "method": {"name": "the phonons' Boltzmann equation with three-phonon, four-phonon and isotope scattering, and wave-like tunnelling between branches, on forces from r²SCAN+rVV10", "program": "The DFT code, phono3py 4.13 and FourPhonon 1.3, with our own scripts for the force constants", "known_error": "In our tests near 300 K, some in PBEsol, crystals that were too anharmonic for this method or had imaginary modes came out at 0.3 to 4 times the measured value."}, "notes": ["The crystal is taken as perfectly ordered, and any mixing of its elements on one kind of site, as in a solid solution, would usually lower the conductivity, and greatly if their masses differ widely.", "Wavevectors q are in the reciprocal axes of the conventional cell.", "The values leave out spin–orbit coupling.", "The remaining notes are on the crystal's structure and ground state.", "The gap in r²SCAN+rVV10 is typically 20 to 30% too narrow, by our tests.", "With spin–orbit coupling a gap in r²SCAN+rVV10 is usually too narrow, so it needn't be nearer the real one than the gap without."], "caution": "Some of these results are doubtful; see the notes after them.", "structure": {"cell": {"a": 4.734, "c": 10.806}, "sites": [["Sr", "2d", "1/3", "2/3", 0.1782], ["Te", "1a", 0, 0, 0], ["I", "2d", "1/3", "2/3", 0.655]], "relaxed_in": "r²SCAN+rVV10", "starting_structure": "a calculated one from the Alexandria database"}, "values": {"conductivity_W_per_m_K": null}, "ground_state": {"method": "r²SCAN+rVV10", "program": "dft", "energy_above_hull_meV_per_atom": 9, "magnetic_order": "none"}, "notes_on_the_results": {"notes": ["The conductivity isn't settled, since in displacements as large as thermal motion's at 600 K the cubic forces are 34.4% of the harmonic ones, and we trust force constants of the lattice at rest only up to 30%. Its phonons' widths are on average 3.7% of their frequencies. The fitted force constants give no imaginary phonon.", "The solution itself came to 0.90 W/(m K), as a mean over directions. That and the figures below may be far off, and count as no values. In our tests, crystals that were too anharmonic mostly came out at 0.4 to 0.9 times their measured conductivities, but CuI at 4 times. The force constants were fitted to the forces in 114 randomly displaced supercells, with Born charges found by perturbation theory with r²SCAN.", "By direction, the solution came to 1.19 W/(m K) in the plane of a and b, and 0.33 along c. Across weak bonds the value is the least sure: in three layered crystals, other random supercells moved it by 11 to 24%, and the ratio of the best direction to the worst by up to 37%.", "The heat capacity is 0.98 MJ/(m³ K). In displacements as large as classical thermal motion's, the cubic forces are 34% of the harmonic ones. The strongest bonds set that figure, which says little of a loosely held atom. Over all the modes, most of which carry little heat, the phonons' widths are on average 3.7% of their frequencies, and would be 2.1% without four-phonon scattering. Four-phonon collisions make 22% of the scattering of those that carry the heat.", "Half of the heat is carried by phonons below 32 cm⁻¹, and nine tenths below 63, in a spectrum that reaches 162 and whose widest gap runs from 98 to 109. Half is carried by free paths of over 11 nm, in modes that hold 3.4% of the heat capacity. Half is carried by phonons that are faster than 1.3 km/s, and half by those that live longer than 7.7 ps. These medians follow whichever modes still carry the heat, so more scattering can raise them. Those figures are of the mean over directions. In the worst one, half of the heat is carried by modes that hold 1.1% of the heat capacity, and the carriers' velocities have a median component that way of 0.56 km/s, and their lifetimes a median of 9.6 ps. In the best, those are 2.2%, 1.1 km/s and 7.5 ps.", "By frequency, in steps of 20 cm⁻¹ from zero, the shares of the heat are 25, 39, 25, 4, 3 and 1%, with 4% above 120. By branch, counted from the lowest at each wavevector, the first 6 carry 22, 31, 27, 4, 4 and 4%, and the other 9 together 8%.", "These are the 8 modes with the largest shares of the heat on this mesh of 2,527 wavevectors, each with its number of equivalent wavevectors, its frequency, speed and lifetime, and their joint share: branch 3 at q = (1/19, 0, 0), ×6, 12 cm⁻¹, 2.8 km/s, 35 ps, 3.0%; branch 2 at q = (1/19, 0, 0), ×6, 7 cm⁻¹, 1.6 km/s, 85 ps, 2.4%; branch 3 at q = (1/19, 1/19, 0), ×6, 21 cm⁻¹, 2.7 km/s, 24 ps, 1.4%; branch 3 at q = (1/19, 1/19, 1/7), ×12, 22 cm⁻¹, 2.5 km/s, 14 ps, 1.4%; branch 3 at q = (1/19, 0, 1/7), ×6, 15 cm⁻¹, 2.4 km/s, 24 ps, 1.4%; branch 2 at q = (0, 1/19, 1/7), ×6, 9 cm⁻¹, 1.4 km/s, 64 ps, 1.3%; branch 1 at q = (0, 1/19, 1/7), ×6, 8 cm⁻¹, 1.3 km/s, 63 ps, 1.0%; branch 3 at q = (0, 1/19, 1/7), ×6, 15 cm⁻¹, 2.4 km/s, 16 ps, 0.9%. The modes nearest Γ also stand for the longer waves that the mesh misses, so their shares, and those of the lowest frequencies, depend on the mesh. The four-phonon rates are sampled at random, so the lifetime and share of a mode that is scattered mostly that way can be far off.", "It would be 32% higher without four-phonon scattering, the same with one isotope of each element, and 6% lower by relaxation times, which treat every collision as resisting the flow. Tunnelling between modes gives 8% of it, or 0.08 W/(m K), which is left out of the shares of the heat above. Our own correction for the longest sound waves, which phono3py's mesh samples poorly, gives 5% of the conductivity. In grains of 100 nm, whose walls scatter every phonon, it is 0.77 W/(m K), or 86% as much. That includes 0.08 W/(m K) of tunnelling, which was calculated again with the walls' scattering added to the modes' widths. Of the heat in those grains, tunnelling aside, half is carried below 35 cm⁻¹ and nine tenths below 67, and the lowest three branches carry 77%. With tunnelling, the conductivity within such a grain is 1.02 W/(m K) along a, 1.02 along b and 0.27 along c. Tunnelling isn't calculated again for the mean values without four-phonon scattering and with one isotope of each element, but is held at 0.08 W/(m K).", "By the fitted force constants, the lowest optical mode at Γ is 46 cm⁻¹, moving the atoms mostly perpendicular to c, with 75% of its kinetic energy on I and 25% on Sr; and the lowest mode of the waves that double the cell, at A, is 14 cm⁻¹, moving the atoms mostly perpendicular to c, with 43% of its kinetic energy on I, 33% on Sr and 25% on Te. Under 40 cm⁻¹ the fit can be off by tens of cm⁻¹, and can hide a weak instability. A mode can be low because its atoms are heavy, so these shares needn't show which atom is held most loosely.", "A separate calculation of its harmonic spectrum, by frozen waves, found no imaginary mode at its own wavevectors.", "The remaining notes are on the crystal's structure and ground state.", "The crystal's relaxation began in space group C2/m with 5 atoms in the primitive cell, and ended within 0.03 Å of the higher symmetry of space group P-3m1."]}, "run_times": {"this_property": ["Drawing of randomly displaced supercells: 1 s on 4 vCPUs (AMD EPYC).", "r²SCAN+rVV10 single point, 112 runs: from 12 s (25 atoms, 2 k-points) to 44 s (25 atoms, 6 k-points) on 4 vCPUs (Intel Xeon), summing to 39 min.", "r²SCAN+rVV10 single point, 6 runs (30 atoms): from 5 s (6 k-points) to 22 s (2×2×2 k-mesh) on 16 vCPUs, summing to 72 s.", "r²SCAN DFPT permittivity and Born charges with their ground state (5 atoms, 50 k-points, further k-points of its own for the field's response): 78 s on 4 vCPUs (Intel Xeon).", "phono3py and FourPhonon, phonon Boltzmann transport with three-phonon scattering and randomly sampled four-phonon processes, after a fit of force constants to given forces (5 atoms, 2,527 three-phonon q-points): 2.4 min on 16 vCPUs (AMD EPYC).", "Together these used 3.7 vCPU-hours."]}}